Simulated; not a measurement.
{"formula": "GeSi3", "space_group": "P-4m2", "property": "a dopant's or impurity's charge states, levels and formation energy", "of": {"defect": "interstitial Mo"}, "series": ["Guests between the atoms in GeSi3 (P-4m2)", "Mo between the atoms in different crystals"], "results": {"r²SCAN": {"method": {"name": "r²SCAN supercell at one k-point, searched from several starting structures in PBEsol, corrected for its size, and set against HSE06's band edges, with the energies of the states that are stable or nearly so from a larger supercell of 96 atoms at four k-points", "program": "VASP 6.6.1 for the supercells and the alignment of the band edges, and our DFT code for the host's permittivities, gap in HSE06 and competing phases, with our own scripts for the search, the relaxations and the size correction", "known_error": "As it's run here, against 10 measured levels of interstitials (all in Si or Ge), this method was 0.08 eV off on average, or 7% of the gap (18% at worst), where guessing mid-gap is 27% off. Any that it didn't find in the gap (2) count as at its edge. That passed our mark. As it's run here, against 33 measured levels of 4d and 5d metals on a site (21 in Si or Ge), this method was 0.18 eV off on average, or 14% of the gap (35% at worst), and mostly too high, where guessing mid-gap is 26% off. Any that it didn't find in the gap (5) count as at its edge. That passed our mark. For impurities of all sorts it missed our pass mark in Ge, since it lacked over a fifth of the levels and it often mistook the change from one guest to another: 29 levels were 24% of the gap off on average, and mostly too high. The tests of the method as it's run here weren't blind: the calculation, and our rules for which values count, were refined after results on those cases had been seen, though nothing was fitted to them. Formation energies were checked only for 8 interstitial 3d metals in Si, and were 0.43 eV (16%) from measured ones on average, and mostly too low.", "formation_energies": "They are VASP's, all lowered by 0.05 eV, which is our DFT code's difference from it on single points at a charge of 0, each with its own elements. That is because VASP's PAW files here are lighter."}, "values": {"host_band_gap_in_HSE06_eV": 0.92, "stable_charges": [0], "further_charges_may_be_stable": true, "transition_levels": [], "formation_energy_with_fermi_level_at_valence_band_top_eV": {"0": 3.93, "-1": 5.12, "-2": 6.73}, "formation_energy_with_fermi_level_in_mid_gap_eV": 3.93, "growth_for_these_energies": {"favours_the_defect": "most", "chemical_potentials_from_elements_at_0_K_eV": {"Mo": -1.41}, "in_equilibrium_with": ["the phases into which the crystal would decompose, in its place", "elemental Si", "solid MoSi₂ from the Materials Project"]}}, "bader_charges": {"method": "Bader's partition of r²SCAN's density in our DFT code, on VASP's structures and spins, in units of e. They are usually much smaller than formal charges.", "doubt": "For this defect, or for many in silicon, our DFT code warned of the partition, or left some electrons in basins without a nucleus. So all these charges may be far off.", "by_the_cell's_charge": {"0": {"guest": 0.18, "nearest_neighbours": [{"element": "Ge", "count": 4, "mean_charge": -0.48, "in_the_perfect_crystal": -0.38}, {"element": "Si", "count": 6, "mean_charge": 0.01, "in_the_perfect_crystal": 0.13}]}}}, "second_code": {"method": "Our DFT code repeated the stable states in r²SCAN as single points on VASP's structures and spins, with its own PAW files and its own energies of the elements. It then searched each for a lower electronic state, with the spin free and the atoms held. The structures, the band edges, any change in a larger supercell and any hydrogen-like estimate are taken from the first calculation, so those aren't checked.", "formation_energy_from_the_elements_in_mid_gap": {"VASP_eV": 2.56, "dft_eV": 2.52, "difference_as_percent": -1.8}, "search_by_charge": {"0": "It found no state more than 0.05 eV lower."}}}, "HSE06": {"method": {"name": "HSE06 supercell at one k-point, with the atoms relaxed from where r²SCAN left them after a search in PBEsol, and corrected for its size, with r²SCAN's changes of energy in a larger supercell of 96 atoms at four k-points", "program": "Our DFT code, after the semilocal runs in VASP 6.6.1, with our own scripts for the search, the relaxations and the size correction", "known_error": "As it's run here, against 9 measured levels of interstitials (all in Si or Ge), this method was 0.13 eV off on average, or 12% of the gap (28% at worst), where guessing mid-gap is 26% off. Any that it didn't find in the gap (2) count as at its edge. That missed our pass mark, since it lacked over a fifth of the levels. It gave no value for 1 more. As it's run here, against 33 measured levels of 4d and 5d metals on a site (21 in Si or Ge), this method was 0.12 eV off on average, or 10% of the gap (32% at worst), and mostly too high, where guessing mid-gap is 26% off. Any that it didn't find in the gap (6) count as at its edge. That passed our mark. For impurities of all sorts it missed our pass mark in Ge, since it lacked over a fifth of the levels and it often mistook the change from one guest to another: 30 levels were 24% of the gap off on average, and mostly too high. The tests of the method as it's run here weren't blind: the calculation, and our rules for which values count, were refined after results on those cases had been seen, though nothing was fitted to them."}, "values": {"host_band_gap_eV": 0.91, "stable_charges": [1, 0], "transition_levels": [{"charges": "+1/0"}], "capture_of_a_carrier": {"charge_before": 1, "captures": "electron", "relaxation_energy_eV": 0.06, "mean_phonon_energy_meV": null, "huang_rhys_factor": null, "classical_barrier_to_nonradiative_capture_eV": null, "emission_width_at_300_K_eV": 0.13}}}, "DD-RSH-CAM": {"method": {"name": "DD-RSH-CAM supercell at one k-point, with the atoms relaxed from where r²SCAN left them after a search in PBEsol, and corrected for its size, with r²SCAN's changes of energy in a larger supercell of 96 atoms at four k-points", "program": "Our DFT code, after the semilocal runs in VASP 6.6.1, with our own scripts for the search, the relaxations and the size correction", "known_error": "As it's run here, against 9 measured levels of interstitials (all in Si or Ge), this method was 0.23 eV off on average, or 20% of the gap (54% at worst), and mostly too high, where guessing mid-gap is 26% off. Any that it didn't find in the gap (2) count as at its edge. That missed our pass mark, since it lacked over a fifth of the levels. It gave no value for 1 more. As it's run here, against 31 measured levels of 4d and 5d metals on a site (21 in Si or Ge), this method was 0.17 eV off on average, or 13% of the gap (32% at worst), and mostly too high, where guessing mid-gap is 25% off. Any that it didn't find in the gap (6) count as at its edge. That passed our mark. It gave no value for 2 more. For impurities of all sorts it missed our pass mark in Ge, since it lacked over a fifth of the levels and it often mistook the change from one guest to another: 30 levels were 23% of the gap off on average, and mostly too high. The tests of the method as it's run here weren't blind: the calculation, and our rules for which values count, were refined after results on those cases had been seen, though nothing was fitted to them."}, "values": {"host_band_gap_eV": 0.86, "stable_charges": [1, 0], "transition_levels": [{"charges": "+1/0"}], "capture_of_a_carrier": {"charge_before": 1, "captures": "electron", "relaxation_energy_eV": 0.06, "mean_phonon_energy_meV": null, "huang_rhys_factor": null, "classical_barrier_to_nonradiative_capture_eV": null, "emission_width_at_300_K_eV": 0.13}}}}, "formation_energy_from_the_elements_in_mid_gap": {"about": "The guest comes from its element at 0 K, and any atom that it replaces returns to its own, so no compound limits their chemical potentials. The Fermi level is in the middle of HSE06's gap, and each method has its own lowest charge there. The elements have r²SCAN's structures and magnetic orders in each method, but for weak moments and moves worth under 0.05 eV, and any change that r²SCAN found in a larger supercell is added in each. Unless it's noted otherwise, the r²SCAN and rev-vdW-DF2 values are VASP's, shifted by our DFT code's difference from it on single points in r²SCAN. The HSE06 value comes from the same code and supercells as its levels, with no dispersion forces. The rev-vdW-DF2 value comes from single points in VASP on r²SCAN's structures and spins, at each charge within 0.5 eV of the lowest in r²SCAN. HSE06's and rev-vdW-DF2's formation energies haven't been checked against measurements. HSE06's value rests on elemental Mo, and a hybrid is poorly suited to a metal with partly filled d bands.", "r²SCAN": {"program": "VASP, shifted towards our DFT code", "charge": 0, "energy_eV": 2.52}, "HSE06": {"program": "our DFT code", "charge": 0, "energy_eV": 2.5, "by_charge_with_fermi_level_at_valence_band_top_eV": {"0": 2.5}}, "rev-vdW-DF2": {"program": "VASP, shifted towards our DFT code", "charge": 0, "energy_eV": 2.49}}, "explaining_quantities": {"about": "These are for the first supercell, and the charges that came out stable, except those whose energy is only an estimate. Each functional relaxes from the last one's structure, and stops once it's predicted to gain under 8 meV more (16 in r²SCAN, after its first step), so distances may be a few hundredths of an Å off its own minimum, or still the last one's. One k-point can split bonds that should be equal, by as much as 6% for a soft centre in a narrow gap, and so a splitting of that size doesn't show a real distortion. A guest's move off its site may be false too. Orbitals are Kohn–Sham ones at the supercell's one k-point, which misses the band edges, and count from that functional's own valence-band top with no correction for the cell's charge, so they aren't transition levels. The nearest atoms needn't all be bonded.", "host_band_edges_on_r²SCAN's_structure_with_the_mean_potentials_aligned": {"r²SCAN": {"valence_band_top_eV": 0.0, "conduction_band_bottom_eV": 0.57}, "HSE06": {"valence_band_top_eV": -0.23, "conduction_band_bottom_eV": 0.69}}, "host_static_permittivity_in_r²SCAN_principal_values": [12.4, 12.4, 12.4], "r²SCAN": {"moments_and_shares": "within VASP's atomic spheres", "by_charge": {"0": {"nearest_atoms_Å": {"Si": [2.43, 2.45, 2.46, 2.47, 2.76, 2.77], "Ge": [2.8, 2.81, 2.81, 2.81]}, "largest_move_of_a_host_atom_Å": 0.07, "the_cell's_moment_μB": 0, "highest_filled_orbital": {"eV": 0.16, "percent_on_the_guest": 44}, "lowest_empty_orbital": {"eV": 0.91, "percent_on_the_guest": 48}}}}, "HSE06": {"moments_and_shares": "Hirshfeld's and Voronoi's, in our DFT code", "by_charge": {"+1": {"no_atom_moved_in_this_functional": true, "nearest_atoms_Å": {"Si": [2.44, 2.44, 2.47, 2.49, 2.71, 2.81], "Ge": [2.8, 2.81, 2.82, 2.82]}, "largest_move_of_a_host_atom_Å": 0.11, "the_cell's_moment_μB": 1, "moment_on_the_guest_μB": 0.44, "highest_filled_orbital": {"eV": -0.04, "percent_on_the_guest": 26}, "lowest_empty_orbital": {"eV": 0.72, "percent_on_the_guest": 25}}, "0": {"nearest_atoms_Å": {"Si": [2.43, 2.45, 2.46, 2.47, 2.75, 2.77], "Ge": [2.79, 2.8, 2.8, 2.81]}, "largest_move_of_a_host_atom_Å": 0.07, "the_cell's_moment_μB": 0, "highest_filled_orbital": {"eV": 0.17, "percent_on_the_guest": 24}, "lowest_empty_orbital": {"eV": 1.34, "percent_on_the_guest": 15}}}}, "DD-RSH-CAM": {"moments_and_shares": "Hirshfeld's and Voronoi's, in our DFT code", "by_charge": {"+1": {"nearest_atoms_Å": {"Si": [2.44, 2.45, 2.48, 2.5, 2.71, 2.8], "Ge": [2.79, 2.81, 2.82, 2.82]}, "largest_move_of_a_host_atom_Å": 0.11, "the_cell's_moment_μB": 1, "moment_on_the_guest_μB": 0.46, "highest_filled_orbital": {"eV": -0.07, "percent_on_the_guest": 25}, "lowest_empty_orbital": {"eV": 0.71, "percent_on_the_guest": 23}}, "0": {"nearest_atoms_Å": {"Si": [2.43, 2.45, 2.46, 2.47, 2.75, 2.77], "Ge": [2.79, 2.8, 2.8, 2.8]}, "largest_move_of_a_host_atom_Å": 0.07, "the_cell's_moment_μB": 0, "highest_filled_orbital": {"eV": 0.12, "percent_on_the_guest": 22}, "lowest_empty_orbital": {"eV": 1.28, "percent_on_the_guest": 13}}}}}, "structure": {"host": {"relaxed_in": "r²SCAN", "relaxed_by": "our DFT code", "cell": {"a": 3.886, "c": 5.493}, "sites": [["Ge", "1a", 0, 0, 0], ["Si", "1c", 0.5, 0.5, 0.5], ["Si", "2g", 0, 0.5, 0.2549]], "starting_structure": "an ordered model of a disordered alloy, made by putting other elements into a structure from the Materials Project or the Crystallography Open Database and relaxing it with the learned potential PET-OMat"}, "defect_in_r²SCAN": {"supercell_vectors_Å": [[-3.886, -7.771, -5.493], [3.886, -7.771, 5.493], [-7.771, 3.886, 5.493]], "the_16_nearest_atoms_from_the_guest_by_charge_Å": {"0": [["Si", 1.98, 0.0, 1.4], ["Si", -2.0, 0.0, 1.41], ["Si", 0.01, 1.99, -1.44], ["Si", 0.0, -2.01, -1.44], ["Si", 0.0, 0.0, 2.76], ["Si", 0.01, -0.03, -2.77], ["Ge", -1.97, 1.99, 0.0], ["Ge", 1.97, -1.99, -0.01], ["Ge", 1.99, 1.98, -0.01], ["Ge", -1.98, -1.99, 0.01], ["Si", -0.01, -1.95, 4.06], ["Si", -0.01, 1.95, 4.07], ["Si", -1.95, -0.01, -4.1], ["Si", 1.94, 0.0, -4.1], ["Si", 1.91, 3.89, 1.4], ["Si", 1.92, -3.9, 1.4]]}}}, "notes": {"on all the methods": ["Charges from +4 to −4 were calculated, in a supercell of 48 atoms whose images lie 10.3 Å apart. There, at one mean-value k-point, away from Γ, VASP relaxed 98 defect structures with PBEsol, and then, with r²SCAN, the best at each charge that the defect held. A relaxation stops, often at its first step in the second functional, once it is predicted to gain under 4 meV more in the first or 8 meV in the second (16 after its first step), and that gain is counted. One that runs out of steps may have up to 50 meV left. The size correction (after Kumagai and Oba) uses a static permittivity of 12.4. Of the structures in PBEsol, 52 began from random places, at charges of +3, +2, +1, 0 and −1. Where PBEsol left other forms near the best there, the lowest few were relaxed in r²SCAN too. Last, two in PBEsol began from the best structure of a nearby charge. That stage found no clearly lower state that is counted. Since the first supercell's size can decide between close structures, one more of them, at a charge of 0, was relaxed in r²SCAN in a larger one too. No clearly lower state came of that.", "Only its likeliest places and some random ones were calculated, so a lower one may have been missed.", "A guest that takes a host atom's site, and leaves that atom between the others, can count as this defect too, but the search often misses such forms. The values aren't compared with those of the two as separate defects, which may cost less.", "Only the nearest neighbours are listed, so longer bonds may be left out.", "Every value leaves out spin–orbit coupling, which in r²SCAN narrows the host's gap by 0.04 eV (7%).", "The host was relaxed with its symmetry kept. On a coarser k-mesh that both codes took, VASP's gap with the supercell's PAW files differs from our DFT code's in HSE06 by +0.010 eV (+1.1%), and in DD-RSH-CAM by +0.031 eV (+3.5%).", "DD-RSH-CAM's share of exact exchange comes from the electronic permittivity in r²SCAN, and wasn't made self-consistent. Fitted to the screening in the random-phase approximation on r²SCAN's bands, its inverse range is 1.23 Å⁻¹.", "The search can still miss a lower structure. In 91 settled defects of a random sample, twelve further random starting structures at each charge that they held lowered the least energy at some Fermi level by over 0.1 eV in 11, in r²SCAN's first supercell. The median of those falls was 0.4 eV (17% of the gap), and the largest 1.9 eV. Counting unstable charges too, 27 of 424 states fell by over 0.1 eV. This record's values include no such further random structures.", "To scale any error here, 0.1 eV is 11% of this crystal's gap in HSE06. The tests and other runs of ours that the methods' notes cite mostly used earlier builds of the programs."], "on r²SCAN": ["At a charge of +4, HSE06's search found another spin lower, by up to 0.32 eV. That may not have been run or counted in r²SCAN, so its energy there may be too high, and a level wrong or missing.", "Aligned by the mean electrostatic potential, HSE06's valence-band top lies 0.23 eV below r²SCAN's, and its conduction-band bottom 0.12 eV above r²SCAN's, whose gap is 0.57 eV with the supercell's settings. Unless it is said below, a deep level stays put while those edges move, so its depth changes by that edge's shift.", "With r²SCAN, VASP also relaxed the states that are stable or nearly so in a larger supercell, of 96 atoms whose images lie 13.5 Å apart, and corrected them likewise. That changed their energies by +0.07 eV at +3 and +0.10 eV at 0. In that cell they and the perfect crystal were last relaxed with four k-points in place of one, which by itself changed their energies by up to 0.10 eV. One more state was run in that cell, but at a charge of −1, a carrier that was held in the first cell didn't stay localised there by our test, which can be too strict, so its energy is less sure. The results include those changes, while the structures are the first cell's. Any other charge takes the change of the nearest one that was repeated. Counting from the valence-band top, the first cell alone gave no level in the gap. A still larger cell might move the formation energy by up to as much again, either way.", "The defect is neutral at every Fermi level, with no level in the gap. No negative state was found to be stable in the gap (though the crossing (0/−1) lies only 0.26 eV inside the conduction band). It isn't clear whether one of its orbitals shifts with a band edge from r²SCAN to HSE06, which leaves its donor level (between 0.58 and 0.92 eV below the conduction-band bottom) unsettled.", "At a charge of 0, it has 6 Si at 2.43 to 2.77 Å and 4 Ge at 2.81 Å.", "These energies put the crystal 8 meV per atom above its competing phases of other formulas, which is within the functional's error, so it is taken as level with them, which narrows the chemical potentials' range or fixes them. From its element at 0 K, whatever else that would form, it costs 1.41 eV less.", "Where Mo has a partly filled d or f shell, its levels are less sure, since r²SCAN misplaces such a shell.", "These further numbers aren't settled. A state at a charge of +1 isn't counted, since a carrier is too loosely held for this method to be trusted on its energy. If it is counted, then by r²SCAN's own states, at +4, +3, +2, +1, 0, −1, −2, −3 and −4, (+1/0) lies 0.11 eV above the valence-band top. A carrier in a wide orbital is counted from its band edge there, and moves with it from r²SCAN to HSE06. The energy of so spread a hole depends on the cell. At its one k-point, the perfect crystal's highest filled level lies 0.22 eV below the valence-band top.", "These numbers aren't settled, and are only for information. With the Fermi level at the valence-band top, the formation energy came out at 4.12 eV at a charge of +3.", "With the Fermi level at the valence-band top, the formation energy is 5.50 eV at a charge of +4, 8.65 eV at −3 and 10.93 eV at −4. By these runs those charges are never stable, and in a larger cell the defect may not keep them.", "At a charge of −2, where it isn't stable, the last carriers may be the band's own, which only so small a cell holds near the defect.", "The chemical potentials rest on energies at 0 K in r²SCAN, by our DFT code, of the elements, the host and any competing phases, each relaxed within its symmetry and searched for lower magnetic states in small cells. Those phases were picked from lists of known and predicted crystals by earlier calculations and learned potentials' estimates, so one may have been missed. Unmeasured cells that seem to be only the host with a little of the guest weren't counted."], "on HSE06": ["Our DFT code then relaxed the perfect cell and eleven of the defect's structures in HSE06, on the same lattice. The perfect cell's atoms hardly moved. The valence-band top and the gap of 0.91 eV are HSE06's by our DFT code for the crystal's own cell, whose atoms were relaxed likewise, but on a k-mesh and with its symmetry kept. That narrowed the gap by 0.01 eV.", "At each structure's end our DFT code searched for a lower electronic state, with the net spin free. The atoms were held in that search, so it can miss a state that is lower only once they have moved. At a charge of +4 the state that counts is that search's, with two unpaired electrons, and lies 0.32 eV below the state with four unpaired electrons from which the search began, which is part of its gain on relaxing.", "With r²SCAN, VASP also relaxed the states that are stable or nearly so in a larger supercell, of 96 atoms whose images lie 13.5 Å apart, and corrected them likewise. That changed their energies by +0.07 eV at +3 and +0.10 eV at 0. In that cell they and the perfect crystal were last relaxed with four k-points in place of one, which by itself changed their energies by up to 0.10 eV. One more state was run in that cell, but at a charge of −1, a carrier that was held in the first cell didn't stay localised there by our test, which can be too strict, so its energy is less sure. HSE06 wasn't run in that cell, and its energies at those charges are given the same changes. Any other charge takes the change of the nearest one that was repeated.", "As the Fermi level rises through the gap, the defect's charge goes from +1 to 0. (+1/0) lies 0.31 eV above the valence-band top and 0.61 eV below the conduction-band bottom. No negative state was found to be stable in the gap (though the crossing (0/−1) lies only 0.33 eV inside the conduction band).", "Counting from the valence-band top, the study from r²SCAN's energies, in HSE06's gap of 0.92 eV on r²SCAN's structure, has no level in the gap.", "At a charge of +1, with one unpaired electron and 44% of the atoms' spin on one Mo, it has 6 Si at 2.44 to 2.81 Å and 4 Ge at 2.81 Å. At a charge of 0, it has 6 Si at 2.43 to 2.77 Å and 4 Ge at 2.80 Å.", "The defect's own relaxation in HSE06 gained 0.32 eV at +4, 0.00 eV at +3, 0.00 eV at +2, 0.00 eV at +1, 0.00 eV at 0, 0.00 eV at −1, 0.00 eV at −2, 0.00 eV at −3 and 0.00 eV at −4.", "At a charge of +1 the defect can capture an electron from the conduction-band bottom, which frees 0.61 eV. The atoms then move, by 0.9 amu^½ Å in mass-weighted distance, and give 0.06 eV to phonons, so the emission peaks at 0.55 eV. They relax too little within the cell for the phonons' energy to be told from noise, but by a classical estimate the band is 0.13 eV wide at half its height at 300 K. As it came, that energy is 34 meV, for a Huang–Rhys factor of 1.8, which is only for information. The two states' parabolas cross 1.2 eV up, which is the classical barrier to capture without light. Any error in HSE06's gap passes into these energies. This isn't the light of a transition within Mo's own d or f shells, which wasn't calculated. With so little relaxation the barrier can't be told from noise either. This hybrid's light, as it's calculated here, wasn't checked against measurement. This capture's relaxation rests on one k-point in the first supercell, and has no usable check on more. ", "Where Mo has a partly filled d or f shell, its levels are less sure, since its starting structures and spins come from semilocal functionals, and a hybrid too can misplace such a shell."], "on DD-RSH-CAM": ["Our DFT code then relaxed the perfect cell and eleven of the defect's structures in DD-RSH-CAM, on the same lattice. The perfect cell's atoms hardly moved. The valence-band top and the gap of 0.86 eV are DD-RSH-CAM's by our DFT code for the crystal's own cell, whose atoms were relaxed likewise, but on a k-mesh and with its symmetry kept. That narrowed the gap by 0.03 eV. DD-RSH-CAM's share of exact exchange falls from 100% at short range to 8% at long range, which is the inverse of the crystal's electronic permittivity, and is half way between at 0.4 Å.", "At each structure's end our DFT code searched for a lower electronic state, with the net spin free. The atoms were held in that search, so it can miss a state that is lower only once they have moved. At a charge of +4 the state that counts is that search's, with two unpaired electrons, and lies 0.29 eV below the state with four unpaired electrons from which the search began, which is part of its gain on relaxing.", "With r²SCAN, VASP also relaxed the states that are stable or nearly so in a larger supercell, of 96 atoms whose images lie 13.5 Å apart, and corrected them likewise. That changed their energies by +0.07 eV at +3 and +0.10 eV at 0. In that cell they and the perfect crystal were last relaxed with four k-points in place of one, which by itself changed their energies by up to 0.10 eV. One more state was run in that cell, but at a charge of −1, a carrier that was held in the first cell didn't stay localised there by our test, which can be too strict, so its energy is less sure. DD-RSH-CAM wasn't run in that cell, and its energies at those charges are given the same changes. Any other charge takes the change of the nearest one that was repeated.", "As the Fermi level rises through the gap, the defect's charge goes from +1 to 0. (+1/0) lies 0.28 eV above the valence-band top and 0.59 eV below the conduction-band bottom. No negative state was found to be stable in the gap (though the crossing (0/−1) lies only 0.30 eV inside the conduction band).", "Counting from the valence-band top, the study from r²SCAN's energies, in HSE06's gap of 0.9 eV, has no level in the gap.", "At a charge of +1, with one unpaired electron and 46% of the atoms' spin on one Mo, it has 6 Si at 2.44 to 2.80 Å and 4 Ge at 2.79 to 2.82 Å. At a charge of 0, it has 6 Si at 2.43 to 2.77 Å and 4 Ge at 2.80 Å.", "The defect's own relaxation in DD-RSH-CAM gained 0.29 eV at +4, 0.01 eV at +3, 0.01 eV at +2, 0.01 eV at +1, 0.01 eV at 0, 0.00 eV at −1, 0.00 eV at −2, 0.01 eV at −3 and 0.01 eV at −4.", "At a charge of +1 the defect can capture an electron from the conduction-band bottom, which frees 0.59 eV. The atoms then move, by 0.9 amu^½ Å in mass-weighted distance, and give 0.06 eV to phonons, so the emission peaks at 0.53 eV. They relax too little within the cell for the phonons' energy to be told from noise, but by a classical estimate the band is 0.13 eV wide at half its height at 300 K. As it came, that energy is 34 meV, for a Huang–Rhys factor of 1.7, which is only for information. The two states' parabolas cross 1.2 eV up, which is the classical barrier to capture without light. Any error in DD-RSH-CAM's gap passes into these energies. This isn't the light of a transition within Mo's own d or f shells, which wasn't calculated. With so little relaxation the barrier can't be told from noise either. This hybrid's light, as it's calculated here, wasn't checked against measurement. This capture's relaxation rests on one k-point in the first supercell, and has no usable check on more. ", "Where Mo has a partly filled d or f shell, its levels are less sure, since its starting structures and spins come from semilocal functionals, and a hybrid too can misplace such a shell."]}, "run_times": ["HSE06 single point, with a search for lower states, in our DFT code, 2 runs (48 to 49 atoms): 50 to 65 s each on 8 vCPUs (AMD EPYC).", "HSE06 relaxation, with a search for lower states, in our DFT code, 12 runs (48 to 49 atoms): 29 to 759 s each on 8 vCPUs (AMD EPYC, Intel Xeon).", "HSE06 band edges of the host in our DFT code (4 atoms): 4 s on 16 vCPUs (AMD EPYC).", "HSE06 relaxation of the host's own cell in our DFT code (4 atoms): 11 s on 8 vCPUs (Intel Xeon).", "HSE06 band edges of the host in our DFT code (4 atoms): 14 s on 8 vCPUs (Intel Xeon).", "DD-RSH-CAM single point, with a search for lower states, in our DFT code, 2 runs (48 to 49 atoms): 68 to 75 s each on 8 vCPUs (AMD EPYC, Intel Xeon).", "DD-RSH-CAM relaxation, with a search for lower states, in our DFT code, 12 runs (48 to 49 atoms): 33 to 694 s each on 8 vCPUs (AMD EPYC, Intel Xeon).", "DD-RSH-CAM band edges of the host in our DFT code (4 atoms): 4 s on 16 vCPUs (AMD EPYC).", "DD-RSH-CAM relaxation of the host's own cell in our DFT code (4 atoms): 11 s on 8 vCPUs (AMD EPYC).", "DD-RSH-CAM band edges of the host in our DFT code (4 atoms): 12 s on 8 vCPUs (Intel Xeon).", "HSE06 single point of a reference in our DFT code (1 atoms): 11 s on 8 vCPUs (AMD EPYC).", "r²SCAN single point, with a search for lower states, in our DFT code, 2 runs (48 to 49 atoms): 80 to 122 s each on 8 vCPUs (Intel Xeon).", "r²SCAN single point of a reference in our DFT code (1 atoms): 4 s on 8 vCPUs (AMD EPYC)."]}